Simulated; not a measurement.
{"formula": "Ba2Pb3O8", "space_group": "C2/m", "property": "band gap under pressure", "method": {"name": "r²SCAN, from cells of slightly less and more volume with the shape and atoms relaxed, at 0 K", "program": "dft", "known_error": "In our tests of r²SCAN on nine mostly stiff crystals without moments, the gap's dE/d ln V was on average 1.0 eV from the measured one and its dE/dP 7 meV per GPa, though a soft crystal's error per GPa can be many times that."}, "notes": ["The slopes leave out spin–orbit coupling, which can change them.", "The remaining notes are on the crystal's structure and ground state.", "The gap in r²SCAN is typically 20 to 30% too narrow, by our tests."], "structure": {"cell": {"a": 12.706, "b": 6.807, "c": 5.705, "beta": 110.6}, "sites": [["Ba", "4i", 0.2824, 0, 0.8349], ["Pb", "2a", 0, 0, 0], ["Pb", "4h", 0, 0.2601, 0.5], ["O", "4i", 0.0961, 0, 0.408], ["O", "4i", 0.3917, 0, 0.5236], ["O", "8j", 0.1002, 0.2168, 0.8908]], "relaxed_in": "r²SCAN", "starting_structure": "a calculated one from the Alexandria database"}, "values": {"gap_slope_with_pressure_meV_per_GPa": 32.7, "gap_slope_with_log_volume_eV": -2.8, "least_direct_gap_slope_with_log_volume_eV": -3.53, "hydrostatic_bulk_modulus_GPa": 85.6}, "ground_state": {"method": "r²SCAN", "program": "dft", "energy_above_hull_meV_per_atom": 2, "band_gap_eV": 1.56, "band_gap_with_spin_orbit_eV": 1.58, "magnetic_order": "none"}, "notes_on_the_results": {"notes": ["With 2% less and more volume (steps of 0.02 in ln V), and the shape and atoms relaxed, the pressure changes by +1.78 and −1.64 GPa, which is a bulk modulus of 85.6 GPa. Each 1% of volume changes a by 0.49%, b by 0.31% and c by 0.21%, and the angles too.", "The r²SCAN gap changes by +55 meV when squeezed and by −57 meV when stretched, so dE/d ln V is −2.80 eV and dE/dP is 32.7 meV per GPa.", "The least direct gap changes by +68 meV when squeezed and by −73 meV when stretched, so its dE/d ln V is −3.53 eV and its dE/dP is 41.2 meV per GPa."]}, "run_times": {"this_property": ["r²SCAN relaxation in a fixed cell, 7 runs (13 atoms, 189 k-points): from 14 s (3 steps) to 29 s (4 steps) on 16 vCPUs (Intel Xeon), summing to 2.4 min.", "r²SCAN single point with band energies, 2 runs (13 atoms, 48 k-points): 14 s (bands at 48 k-points) and 15 s (bands at 61 k-points) on 4 vCPUs (Intel Xeon).", "r²SCAN single point with band energies (13 atoms, 48 k-points, bands at 70 k-points): 9 s on 16 vCPUs (Intel Xeon).", "Together these used 42 vCPU-minutes."]}}